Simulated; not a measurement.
{"title": "A matched pair for the selective deposition of Mo: MoO₂Cl₂, with aniline as the inhibitor, on CoSi₂(111) and on HfO₂", "precursor": "MoO₂Cl₂ [dichlorodioxomolybdenum]", "inhibitor": "aniline", "co-reactant": "H₂ [hydrogen]", "series": ["Selective deposition: MoO₂Cl₂ [dichlorodioxomolybdenum], after aniline, on two surfaces. The first is each member in turn, and the second is amorphous HfO₂ with 6.7 OH per nm²"], "method": "Plane-wave PAW DFT, on periodic slabs. Learned potentials quenched any glass and proposed the poses and paths, and r²SCAN+rVV10 refined the lowest, so it gives the structures, bond lengths and charges. The other functionals' energies are single points on those structures, with hybrids only where the slab has a gap. A lower pose or path may exist, and only a few sorts of first reaction were searched. On a layer those were up to three sorts at what is left of the surface, and one attack on the inhibitor.", "known_errors": "Such calculations failed our test of whether they predict a measured selectivity. A kinetic rule, which we fixed beforehand, turned their energies into a call of growth on one surface, on the other, or with no selectivity. It was right for 22 of 50 published cases (44%), where always saying “no selectivity” is right for 25. Of the 25 selective cases it got 6 and had 3 backwards, and it called 9 of the other 25 selective. Where all the functionals agreed it was right for 19 of 38. On 24 further cases it got 11, as does that same guess. This tests the slabs, the energies and that rule together, and says nothing of any one energy's accuracy. The simpler comparisons of rates that are given here weren't tested themselves, and neither they nor the methods' agreement should be read as a forecast of whether or where a film grows. Each surface is one small, ideal patch, which is taken to stay as it is. A rate is that of the most reactive site that was found, however scarce, so a face with few such sites can seem as reactive as one with many. Steps, grain boundaries, dirt, later reactions, the precursor's decomposition in the gas and the growth of nuclei are left out, so a ratio of first steps' rates isn't a film's selectivity. This method's transition states missed our check against measurements: r²SCAN+rVV10 put 18 of 19, mostly of small molecules on silicon and metals, lower against the gas than experiments do, and was off by 0.38 eV on average (76% of their mean size, or 3.7 decades in a rate at 250 °C), and rev-vdW-DF2 by 0.30 eV (59%). A second check judged r²SCAN+rVV10's mean errors by pass marks that we fixed beforehand. Its measurements are mostly of small molecules, and its desorptions mostly of weakly bound ones, near 200 K. The 55 free-energy barriers to desorption from metals were 22% off, mostly too high, which passes, but is no better than guessing one value for all (rev-vdW-DF2 was 30% off, mostly too low, and misses). Without Au and Ag r²SCAN+rVV10's error is 32%, which would miss. The 31 on bare oxides and graphite were 18% off, which passes (rev-vdW-DF2 was 29% off, and misses). The 20 prefactors of desorption were 1.5 decades off, mostly too high, which only just passes, but is no better than guessing one value for all. The 16 free-energy barriers to a first reaction on metals were 26% off, mostly too low, which misses (rev-vdW-DF2 was 26% off, mostly too low, and misses). The 14 free-energy barriers to a layer's decomposition on metals were 51% off, mostly too high, which misses, and is no better than guessing one value for all (rev-vdW-DF2 was 50% off, and misses). The worst was four times too high, in a perfect layer that left its fragments no free site, and 3 more layers gave no value. The 10 chances that a precursor reacts at a collision were 4.2 decades off, too high in 8, which misses, and is no better than guessing one value for all (rev-vdW-DF2 was 4.0 decades off, too high in 8, and misses). About half of those references are our estimates from the dose that saturates a face, whereas the calculation is for its best site. The 12 chances that H₂ or CH₄ reacts at a collision with a metal were 1.6 decades off, too high in 12, which passes (rev-vdW-DF2 was 1.0 decades off, too high in 10, and passes). The 43 full layers' densities were 27% off, which misses. On metals the outcome was right for 42 of 43 molecules that react on heating, and 18 of 27 that leave whole, which misses. Another 5 of its slowest cases hadn't ended. No rate was checked for a precursor of Mo, Ru or Hf, on a native oxide, or for any precursor on a layer.", "definitions": "Energies are electronic ones, in eV, with no zero-point term. A binding energy, a top and a reaction energy count from the surface and the molecule apart, and are negative where they lie lower. A reaction's top is its highest saddle, or what stands in for one, and its products may lie higher still. Its barrier is that top above the whole molecule's bound state, as it's given. No barrier was searched between that state and the gas or a path's start, so the desorption barrier is taken as the binding's size. A reaction's values are those of the site where its path was followed, and its product may lie lower at another. A table of the fastest reaction's rates takes each method's own fastest at each temperature. But on a layer each reaction's way in from the gas was followed too, and gives the top where it's the harder step. A layer's loss counts from the intact layer, with any co-reactant apart. It's that of one of the better-held molecules, so a weaker one may go sooner, and the last ones later. A method that has no value for it is given r²SCAN+rVV10's in the fates. Those and the uptakes are a freshly dosed layer's, before any co-reactant. A star marks what is bound to the surface, and ·H a molecule or ligand that has taken up a hydrogen.", "rates": {"about": "Rates are by transition-state theory, from each named method's energies on r²SCAN+rVV10's structures, with a value for each temperature. The spread is the range of the methods' logarithms. rev-vdW-DF2 and optB88-vdW are close kin, so their agreement shows little. Gases are ideal, with their translation, rigid rotation, symmetry number and spin. Calculated vibrations are r²SCAN+rVV10's harmonic ones, of the whole molecule and of the surface's light atoms that it engages. A small imaginary one counts as real, and any under 50 cm⁻¹ is raised to that. Vibrations from the clean face are r²SCAN+rVV10's harmonic ones for the same sort of state without the inhibitor, so they leave out any entropy that crowding takes. Estimated vibrations come from a rule of ours, which turns a gas's rigid motions into soft vibrations and is fitted to calculated ones, so their prefactors are only typical ones. On 919 calculated states, most of them outside that fit, it misses the free energy's thermal part by 12% on average (about 13-fold in a rate at 280 °C), and by far more with bulky ligands, so it's shifted to match a like calculated state where there is one. Every site is taken to cover 0.2 nm², to match the calculated one, to ignore its neighbours and to trap each molecule that strikes it while it's empty. Desorption follows from that by detailed balance. “At once” marks a constant over kT/h, about 10¹³ s⁻¹, where this theory fails and no spread is given. A reaction's rate is how fast an unreacted site is converted for good, if that were its only reaction. A product can fall back until its by-product leaves, or until a further step uses it up, which is assumed to take a second. Only the time that a site spends unreacted is counted, so a rate can exceed that step's. A layer's group that leaves as a molecule counts as lost only once it's in the gas. An H atom that splits off an arriving molecule on a metal is assumed not to return. The rate includes the wait for a molecule, so it can't exceed the collisions, and methods that all reach that limit may still differ on the barrier. Tunnelling, other conformers and a weakly bound molecule's free gliding are left out, so the spread isn't the whole error. These are single steps on an ideal face, and not rates of growth.", "celsius": [250, 400, 550], "pressures_Pa": {"precursor": 10, "inhibitor": 100, "co-reactant": 100}}, "surfaces": {"CoSi₂(111)": {"is": "bare CoSi₂(111), ending in a Si–Co–Si trilayer", "work_function_eV": {"r²SCAN+rVV10": 5.33}}, "HfO₂": {"is": "amorphous HfO₂ with 6.7 OH per nm²", "note": "This is one patch of 1.2 nm² of one glass, whose sites differ from each other and from other patches'.", "slab's_band_edges_from_the_vacuum_eV": {"r²SCAN+rVV10": {"highest_filled": -5.69, "lowest_empty": -1.4}, "HSE06-D3(BJ)": {"highest_filled": -6.39, "lowest_empty": -1.07}}}}, "precursor_on_the_clean_surfaces": {"CoSi₂(111)": {"cell": "1.10 nm², 81 atoms before the gas, 3×3 k-points and 540 eV", "doubts": ["Some of these results are doubtful; see the notes after them."], "whole_molecule": {"held_by": "2 bonds between its O and the face's Si, 4 bonds between its Mo and the face's Si, 1 bond between its Cl and the face's Si and 2 bonds between its O and the face's Co", "shortest_distances_Å": {"its O to the face's Si": 1.67, "its Mo to the face's Si": 2.53, "its Cl to the face's Si": 2.15}, "its_most_stretched_bond": "Mo–Cl, by 24%", "bader_charge_of_the_bound_molecule_e": -2.61, "binding_energy_eV": {"r²SCAN+rVV10": -3.43, "rev-vdW-DF2": -2.77, "optB88-vdW": -2.69, "spread": "0.74 eV (22%)"}, "vibrations": "calculated", "desorption": {"log10_prefactor_per_second_at_400_C": 18.6, "log10_rate_constant_per_second": {"r²SCAN+rVV10": [-13.1, -6.0, -1.5], "rev-vdW-DF2": [-6.7, -1.0, 2.6], "optB88-vdW": [-6.0, -0.4, 3.0], "spread": [7.1, 5.6, 4.5]}}}, "fastest_reaction_by_r²SCAN+rVV10_at_400_C": {"equation": "MoO₂Cl₂ → MoO₂Cl* + Cl*", "doubts": ["Some of these results are doubtful; see the notes after them."], "sort": "scission of its Mo–Cl bond", "lengths_at_its_top_Å": {"Mo–Cl, parting": 3.5}, "bader_charge_of_the_gas's_atoms_at_its_end_e": -2.59, "reaction_energy_eV": {"r²SCAN+rVV10": -3.38, "rev-vdW-DF2": -2.61, "optB88-vdW": -2.48, "spread": "0.90 eV (27%)"}, "vibrations": "calculated", "log10_prefactor_per_second_at_400_C": 12.6, "notes_on_the_results": {"doubts": ["By r²SCAN+rVV10 at 400 °C its product mostly falls back, so its rate rests on the assumed further step, and would be higher if that is quicker, as when its parts move apart on the metal or one of them desorbs.", "One of its bonds parts where no saddle was located, so its saddle is that of another stage."]}}, "other_reactions": [{"equation": "MoO₂Cl₂ → MoOCl₂* + O*", "doubts": ["Some of these results are doubtful; see the notes after them."], "r²SCAN+rVV10": {"reaction_energy_eV": -2.94}, "notes_on_the_results": {"doubts": ["At 400 °C its product mostly falls back.", "One of its bonds parts where no saddle was located, so its saddle is that of another stage."]}}], "notes_on_the_results": {"doubts": ["The bound molecule has a bond far longer than in the gas (Mo–Cl, by 24%), so it's only loosely called whole."]}}, "HfO₂": {"cell": "1.19 nm², 105 atoms before the gas, 1×1 k-points and 540 eV", "doubts": ["Some of these results are doubtful; see the notes after them."], "whole_molecule": {"held_by": "2 bonds between its Mo and the face's O, 1 bond between its O and the face's Hf, 1 hydrogen bond between its Cl and the face's H and 1 hydrogen bond between its O and the face's H", "shortest_distances_Å": {"its Mo to the face's O": 2.07, "its O to the face's Hf": 2.21, "its Cl to the face's H": 2.14}, "its_most_stretched_bond": "Mo–Cl, by 9%", "bader_charge_of_the_bound_molecule_e": -0.22, "binding_energy_eV": {"r²SCAN+rVV10": -1.92, "rev-vdW-DF2": -1.5, "optB88-vdW": -1.7, "HSE06-D3(BJ)": -1.88, "ωB97M-V": -1.86, "spread": "0.42 eV (22%)"}, "vibrations": "calculated", "desorption": {"log10_prefactor_per_second_at_400_C": 18.1, "log10_rate_constant_per_second": {"r²SCAN+rVV10": [0.8, 4.7, 7.1], "rev-vdW-DF2": [4.8, 7.8, 9.7], "optB88-vdW": [3.0, 6.4, 8.5], "HSE06-D3(BJ)": [5.0, 7.4], "ωB97M-V": [1.4, 5.1, 7.5]}}}, "fastest_reaction_by_r²SCAN+rVV10_at_400_C": {"equation": "O–H* + MoO₂Cl₂ → O–MoO₂Cl* + HCl", "doubts": ["Some of these results are doubtful; see the notes after them."], "sort": "exchange of its Cl with the face's O–H", "lengths_at_its_top_Å": {"O–H, parting": 1.37, "H–Cl, forming": 1.44, "Mo–O, forming": 1.89}, "reaction_energy_with_the_by_product_in_the_gas_eV": {"r²SCAN+rVV10": -1.02, "rev-vdW-DF2": -0.77, "optB88-vdW": -0.89, "HSE06-D3(BJ)": -1.1, "ωB97M-V": -1.01, "spread": "0.33 eV (32%)"}, "the_same_with_the_product_settled_to_a_lower_form_which_the_rates_do_not_use_eV": {"r²SCAN+rVV10": -1.22, "rev-vdW-DF2": -0.93, "optB88-vdW": -1.05, "HSE06-D3(BJ)": -1.31, "ωB97M-V": -1.21, "spread": "0.38 eV (31%)"}, "desorption_barrier_of_the_by_product_eV": {"r²SCAN+rVV10": 0.36, "rev-vdW-DF2": 0.33, "optB88-vdW": 0.36, "HSE06-D3(BJ)": 0.38, "ωB97M-V": 0.28, "spread": "0.10 eV (28%)"}, "vibrations": "calculated", "log10_prefactor_per_second_at_400_C": 12.4, "notes_on_the_results": {"doubts": ["An approximate top stands in for its transition state, so its rate is rough.", "Its top is a saddle that a separate search of ours found, and wasn't converged again here."]}}, "other_reactions": [{"equation": "MoO₂Cl₂ → MoO₂Cl* + Cl*", "doubts": ["Some of these results are doubtful; see the notes after them."], "r²SCAN+rVV10": {"reaction_energy_eV": -1.87}, "notes_on_the_results": {"doubts": ["At 400 °C its product mostly falls back.", "One of its bonds parts where no saddle was located, so its saddle is that of another stage.", "Its saddle is very loose, or another motion's."]}}, {"equation": "O–H* + MoO₂Cl₂ → O–MoOCl₂(OH)*", "doubts": ["Some of these results are doubtful; see the notes after them."], "r²SCAN+rVV10": {"reaction_energy_eV": -1.96}, "notes_on_the_results": {"doubts": ["At 400 °C its product mostly falls back.", "Its reaction energy is that of a lower form of the product, to which no way was calculated."]}}], "notes_on_the_results": {"doubts": ["D3's coefficients for Mo switch near these structures, by a step of about 0.09 eV for each such atom, so HSE06-D3(BJ)'s values are less sure."]}}}, "inhibitor_on_the_clean_surfaces": {"CoSi₂(111)": {"cell": "1.10 nm², 81 atoms before the gas, 3×3 k-points and 510 eV", "whole_molecule": {"held_by": "1 bond between its N and the face's Si", "shortest_distances_Å": {"its N to the face's Si": 1.99}, "its_most_stretched_bond": "N–C, by 5%", "bader_charge_of_the_bound_molecule_e": 0.0, "binding_energy_eV": {"rev-vdW-DF2": -1.04, "optB88-vdW": -1.08}, "vibrations": "calculated", "desorption": {"log10_prefactor_per_second_at_400_C": 17.6, "log10_rate_constant_per_second": {"r²SCAN+rVV10": [6.5, 9.0, 10.6], "rev-vdW-DF2": [9.1, 11.0, 12.2], "optB88-vdW": [8.7, 10.7, 12.0], "spread": [2.6, 2.0, 1.6]}}}, "fastest_reaction_by_r²SCAN+rVV10_at_400_C": {"equation": "aniline → NHPh* + H*, by N–H scission", "doubts": ["Some of these results are doubtful; see the notes after them."], "sort": "scission of its N–H bond", "lengths_at_its_top_Å": {"N–H, parting": 1.44}, "bader_charge_of_the_gas's_atoms_at_its_end_e": -1.09, "reaction_energy_eV": {"r²SCAN+rVV10": -1.79, "rev-vdW-DF2": -1.43, "optB88-vdW": -1.45, "spread": "0.36 eV (20%)"}, "vibrations": "calculated and estimated", "log10_prefactor_per_second_at_400_C": 13.4, "notes_on_the_results": {"doubts": ["By r²SCAN+rVV10 at 400 °C its H could return within a second, so its rate holds only if that H is carried off.", "Its reaction energy is that of a lower form of the product, to which no way was calculated."]}}, "other_reactions": [{"equation": "aniline → C₆H₆N* + H*, by C–H scission", "doubts": ["Some of these results are doubtful; see the notes after them."], "r²SCAN+rVV10": {"reaction_energy_eV": -0.99}, "notes_on_the_results": {"doubts": ["Its reaction energy is that of a lower form of the product, to which no way was calculated."]}}]}, "HfO₂": {"cell": "1.19 nm², 105 atoms before the gas, 1×1 k-points and 540 eV", "whole_molecule": {"held_by": "1 bond between its N and the face's Hf and 1 hydrogen bond between its H and the face's O", "shortest_distances_Å": {"its N to the face's Hf": 2.45, "its H to the face's O": 1.93}, "bader_charge_of_the_bound_molecule_e": 0.05, "binding_energy_eV": {"r²SCAN+rVV10": -1.4, "rev-vdW-DF2": -1.18, "optB88-vdW": -1.42, "HSE06-D3(BJ)": -1.54, "ωB97M-V": -1.5, "spread": "0.36 eV (26%)"}, "vibrations": "calculated", "desorption": {"log10_prefactor_per_second_at_400_C": 18.1, "log10_rate_constant_per_second": {"r²SCAN+rVV10": [6.0, 8.7, 10.4], "rev-vdW-DF2": [8.1, 10.3, 11.7], "optB88-vdW": [5.8, 8.6, 10.3], "HSE06-D3(BJ)": [4.7, 7.7, 9.6], "ωB97M-V": [5.1, 8.0, 9.8], "spread": [3.4, 2.6, 2.1]}}}, "fastest_reaction_by_r²SCAN+rVV10_at_400_C": {"equation": "OH* + aniline → NHPh* + H₂O", "sort": "condensation of its N–H with the face's O–H group", "lengths_at_its_top_Å": {"N–H, parting": 1.44, "H–O, forming": 1.11, "Hf–N, forming": 2.28}, "reaction_energy_with_the_by_product_in_the_gas_eV": {"r²SCAN+rVV10": 0.28, "rev-vdW-DF2": 0.39, "optB88-vdW": 0.29, "HSE06-D3(BJ)": 0.1, "ωB97M-V": 0.25, "spread": "0.29 eV (104%)"}, "desorption_barrier_of_the_by_product_eV": {"r²SCAN+rVV10": 0.63, "rev-vdW-DF2": 0.58, "optB88-vdW": 0.65, "HSE06-D3(BJ)": 0.58, "ωB97M-V": 0.6, "spread": "0.07 eV (11%)"}, "vibrations": "calculated", "log10_prefactor_per_second_at_400_C": 13.3}, "other_reactions": [{"equation": "aniline → aniline*, which only swaps a proton with the face", "doubts": ["Some of these results are doubtful; see the notes after them."], "r²SCAN+rVV10": {"reaction_energy_eV": -1.37}, "notes_on_the_results": {"doubts": ["At 400 °C its product mostly falls back.", "Its saddle is very loose, or another motion's.", "Bonds other than its own changed too, and the energies include that.", "Its product is the whole molecule again, so its energy is no scission's, and its rate is only that of the swap."]}}]}}, "inhibitor_layers": {"CoSi₂(111)": {"form": "a layer of C₆H₆N and H from aniline, held by N–Si bonds (aniline → C₆H₆N* + H*)", "molecules_in_the_cell": 4, "molecules_per_nm2": 3.6, "height_Å": 5.8, "bonds_to_the_face": {"N–Co": {"for_each_molecule": 0.8, "mean_Å": 2.12}, "N–Si": {"for_each_molecule": 1.0, "mean_Å": 1.79}}, "share_of_the_face_hidden_from_above": 0.94, "widest_opening_with_one_missing_Å": 2.7, "energy_of_adding_the_first_eV": {"r²SCAN+rVV10": -1.84, "rev-vdW-DF2": -1.45, "optB88-vdW": -1.46, "spread": "0.39 eV (21%)"}}, "HfO₂": {"form": "a layer of C₆H₆N from aniline, held by N–Hf bonds, in place of some of the face's OH (aniline + OH* → C₆H₆N* + H₂O)", "molecules_in_the_cell": 5, "molecules_per_nm2": 4.2, "height_Å": 4.2, "bonds_to_the_face": {"N–Hf": {"for_each_molecule": 1.6, "mean_Å": 2.26}}, "share_of_the_face_hidden_from_above": 0.95, "widest_opening_from_above_Å": 1.2, "widest_opening_with_one_missing_Å": 2.3, "face's_protons_left_in_the_cell": {"O–H": 3}, "energy_of_adding_the_first_eV": {"r²SCAN+rVV10": 0.23, "rev-vdW-DF2": 0.34, "optB88-vdW": 0.24, "HSE06-D3(BJ)": 0.04, "ωB97M-V": 0.19, "spread": "0.30 eV (130%)"}, "loss_by_heat": {"equation": "C₆H₆N* + H* → aniline", "doubts": ["Some of these results are doubtful; see the notes after them."], "reaction_energy_with_the_by_product_in_the_gas_eV": {"r²SCAN+rVV10": 1.11, "rev-vdW-DF2": 0.84, "optB88-vdW": 1.06, "HSE06-D3(BJ)": 1.26, "ωB97M-V": 1.13, "spread": "0.42 eV (38%)"}, "vibrations": "calculated and estimated", "log10_rate_per_molecule_per_second": {"r²SCAN+rVV10": [4.8, 7.6, 9.0], "rev-vdW-DF2": [6.7, 8.4, 9.4], "optB88-vdW": [4.2, 7.2, 9.0], "HSE06-D3(BJ)": [3.6, 8.6], "ωB97M-V": [3.7, 6.9, 8.7]}, "notes_on_the_results": {"doubts": ["A stretch of its way has no located saddle, and a higher one may lie there.", "Its top has no imaginary vibration among the atoms that were moved, so it's very flat, or needs more of the face to move.", "The layer is crowded, in that its weakest molecule gains 0.5 eV less than a lone one in r²SCAN+rVV10. Any one molecule's loss can relieve that, so a fast loss may only thin the layer."]}}, "loss_by_H₂": {"equation": "C₆H₆N* + H₂ → aniline + H*", "doubts": ["Some of these results are doubtful; see the notes after them."], "reaction_energy_with_the_by_product_in_the_gas_eV": {"r²SCAN+rVV10": 1.56, "rev-vdW-DF2": 1.39, "optB88-vdW": 1.67, "HSE06-D3(BJ)": 1.59, "ωB97M-V": 1.56, "spread": "0.28 eV (18%)"}, "vibrations": "calculated", "log10_rate_per_molecule_per_second": {"r²SCAN+rVV10": [-6.9, -4.4, -3.0], "rev-vdW-DF2": [-6.7, -4.5, -3.0], "optB88-vdW": [-7.7, -4.7, -3.2], "HSE06-D3(BJ)": [-6.9, -4.2, -2.8], "ωB97M-V": [-7.1, -4.7, -3.2], "spread": [1.0, 0.5, 0.4]}, "notes_on_the_results": {"doubts": ["A path with a saddle 0.15 eV lower was passed over, for its poorer product or its other stages.", "The layer is crowded, in that its weakest molecule gains 0.5 eV less than a lone one in r²SCAN+rVV10. Any one molecule's loss can relieve that, so a fast loss may only thin the layer."]}}, "notes_on_the_results": {"doubts": ["At 200 °C, with the inhibitor at 100 Pa and what it gives off at 0.1 Pa, this layer's free energy is about 1.2 eV a cell above that of the clean face, by r²SCAN+rVV10 and a lone molecule's thermal terms. So it would fill only with more of the inhibitor, or less of that gas."]}}}, "precursor_on_a_full_layer": {"CoSi₂(111)": {"cell": "1.10 nm², with 137 atoms in the slab and its layer, 3×3 k-points and a cutoff of 540 eV", "not_searched": ["The products of scission of its Mo–O bond didn't keep their bonds as DFT relaxed them."], "whole_molecule": {"held_by": "no bond or hydrogen bond, going by distances", "shortest_distances_Å": {"its O to an inhibitor's H": 2.45}, "height_of_its_Mo_above_the_undisturbed_layer's_highest_heavy_atom_Å": 1.2, "bader_charge_of_the_bound_molecule_e": -0.24, "binding_energy_eV": {"r²SCAN+rVV10": -0.61, "rev-vdW-DF2": -0.52, "optB88-vdW": -0.73, "spread": "0.21 eV (34%)"}, "vibrations": "estimated", "desorption": {"log10_prefactor_per_second_at_400_C": 16.4, "log10_rate_constant_per_second": {"r²SCAN+rVV10": [12.0, 13.0, "at once"], "rev-vdW-DF2": [12.8, "at once", "at once"], "optB88-vdW": [10.7, 12.0, 12.8], "spread": [2.1, null, null]}}}, "other_reactions": [{"equation": "[C₆H₅N]H* + MoO₂Cl₂ → [C₆H₅N]MoOCl₂(OH)*, where the inhibitor's group is in square brackets", "doubts": ["Some of these results are doubtful; see the notes after them."], "notes_on_the_results": {"doubts": ["At 400 °C its product mostly falls back.", "Its saddle wasn't followed down to the reactants and the products.", "Other bonds changed too, or an inhibitor was pushed up, and the energies include that."]}}]}, "HfO₂": {"note": "These take the layer as given, though r²SCAN+rVV10 doesn't show it to stay at 250 or 400 or 550 °C.", "cell": "1.19 nm², with 160 atoms in the slab and its layer, 1×1 k-points and a cutoff of 540 eV", "doubts": ["Some of these results are doubtful; see the notes after them."], "not_searched": ["The clean face's reaction O–H* + MoO₂Cl₂ → O–MoOCl₂(OH)* wasn't searched here."], "whole_molecule": {"held_by": "hydrogen bonding of its O to an inhibitor's H", "shortest_distances_Å": {"its O to an inhibitor's H": 2.2}, "height_of_its_Mo_above_the_undisturbed_layer's_highest_heavy_atom_Å": -0.7, "bader_charge_of_the_bound_molecule_e": -0.09, "binding_energy_eV": {"r²SCAN+rVV10": -0.51, "rev-vdW-DF2": -0.35, "optB88-vdW": -0.58, "HSE06-D3(BJ)": -0.58, "spread": "0.23 eV (45%)"}, "vibrations": "estimated", "desorption": {"log10_rate_constant_per_second": {"r²SCAN+rVV10": [12.8, "at once", "at once"], "rev-vdW-DF2": ["at once", "at once", "at once"], "optB88-vdW": [12.2, "at once", "at once"], "HSE06-D3(BJ)": [12.2, "at once", "at once"]}}}, "fastest_reaction_by_r²SCAN+rVV10_at_400_C": {"doubts": ["Some of these results are doubtful; see the notes after them."], "sort": "exchange of its Cl with the face's O–H", "lengths_at_its_top_Å": {"O–H, parting": 1.41, "H–Cl, forming": 1.42, "Mo–O, forming": 1.82}, "reaction_energy_with_the_by_product_in_the_gas_eV": {"r²SCAN+rVV10": 0.06, "rev-vdW-DF2": 0.25, "optB88-vdW": 0.05, "HSE06-D3(BJ)": 0.14, "spread": "0.20 eV"}, "vibrations": "calculated and from the clean face and estimated", "log10_prefactor_per_second_at_400_C": 10.7, "notes_on_the_results": {"doubts": ["Its saddle wasn't followed down to the reactants and the products.", "In the learned potential its products didn't keep the equation's bonds while they lay together on the surface, so only their energy apart is given.", "Other bonds changed too, or an inhibitor was pushed up, and the energies include that."]}}, "other_reactions": [{"doubts": ["Some of these results are doubtful; see the notes after them."], "notes_on_the_results": {"doubts": ["At 400 °C its product mostly falls back.", "Its saddle wasn't followed down to the reactants and the products."]}}, {"doubts": ["Some of these results are doubtful; see the notes after them."], "r²SCAN+rVV10": {"reaction_energy_with_the_by_product_in_the_gas_eV": -0.16}, "notes_on_the_results": {"doubts": ["Its saddle wasn't followed down to the reactants and the products.", "Its saddle is so flat that the precursor's and the reacting atoms' vibrations show no unstable mode, so it may be only a shoulder.", "Other bonds changed too, or an inhibitor was pushed up, and the energies include that."]}}], "notes_on_the_results": {"doubts": ["D3's coefficients for Mo switch near these structures, by a step of about 0.15 eV for each such atom, so HSE06-D3(BJ)'s values are less sure."]}}}, "precursor_on_a_layer_with_one_molecule_missing": {"CoSi₂(111)": {"cell": "1.10 nm², with 123 atoms in the slab and its layer, 3×3 k-points and a cutoff of 540 eV", "doubts": ["Some of these results are doubtful; see the notes after them."], "not_searched": ["No further reaction was searched, since in the learned potential the precursor reacts freely with the face itself."], "whole_molecule": {"held_by": "bonding of its O to the face's Si and bonding of its Mo to an inhibitor's N", "shortest_distances_Å": {"its Mo to an inhibitor's N": 2.26, "its O to the face's Si": 1.7}, "height_of_its_Mo_above_the_undisturbed_layer's_highest_heavy_atom_Å": -2.6, "bader_charge_of_the_bound_molecule_e": -1.63, "binding_energy_eV": {"r²SCAN+rVV10": -2.93, "rev-vdW-DF2": -2.3, "optB88-vdW": -2.46, "spread": "0.63 eV (22%)"}, "vibrations": "estimated", "desorption": {"log10_prefactor_per_second_at_400_C": 19.3, "log10_rate_constant_per_second": {"r²SCAN+rVV10": [-8.1, -2.0], "rev-vdW-DF2": [-2.1, 2.7, 5.7], "optB88-vdW": [-3.6, 1.5, 4.7]}}}, "notes_on_the_results": {"doubts": ["A proton of the surface has already moved in the bound state, from which no path was searched, so a barrier from it is an upper limit, and a rate that waits on it a lower one.", "Other bonds changed too, or an inhibitor was pushed up, and the energies include that."]}}, "HfO₂": {"note": "These take the layer as given, though r²SCAN+rVV10 doesn't show it to stay at 250 or 400 or 550 °C.", "cell": "1.19 nm², with 149 atoms in the slab and its layer, 1×1 k-points and a cutoff of 540 eV", "doubts": ["Some of these results are doubtful; see the notes after them."], "not_searched": ["The clean face's reaction O–H* + MoO₂Cl₂ → O–MoOCl₂(OH)* wasn't searched here.", "The products of scission of its Mo–Cl bond were only the bound precursor, with a bridging ligand."], "whole_molecule": {"held_by": "bonding of its Mo to the face's O, bonding of its O to the face's Hf and bonding of its Cl to the face's Hf", "shortest_distances_Å": {"its Mo to the face's O": 2.04, "its O to the face's Hf": 2.38}, "height_of_its_Mo_above_the_undisturbed_layer's_highest_heavy_atom_Å": -4.0, "bader_charge_of_the_bound_molecule_e": -0.22, "binding_energy_eV": {"r²SCAN+rVV10": -1.29, "rev-vdW-DF2": -0.87, "optB88-vdW": -1.14, "HSE06-D3(BJ)": -1.29, "spread": "0.42 eV (33%)"}, "vibrations": "estimated", "desorption": {"log10_prefactor_per_second_at_400_C": 18.3, "log10_rate_constant_per_second": {"r²SCAN+rVV10": [6.0, 8.7, 10.5], "rev-vdW-DF2": [10.0, 11.9, 13.0], "optB88-vdW": [7.4, 9.8, 11.4], "HSE06-D3(BJ)": [6.0, 8.8, 10.5], "spread": [4.0, 3.2, 2.5]}}}, "fastest_reaction_by_r²SCAN+rVV10_at_400_C": {"doubts": ["Some of these results are doubtful; see the notes after them."], "sort": "exchange of its Cl with the face's O–H", "lengths_at_its_top_Å": {"O–H, parting": 1.4, "H–Cl, forming": 1.44, "Mo–O, forming": 1.89}, "reaction_energy_with_the_by_product_in_the_gas_eV": {"r²SCAN+rVV10": -0.41, "rev-vdW-DF2": -0.22, "optB88-vdW": -0.4, "HSE06-D3(BJ)": -0.64, "spread": "0.42 eV (102%)"}, "vibrations": "calculated and from the clean face and estimated", "log10_prefactor_per_second_at_400_C": 13.2, "notes_on_the_results": {"doubts": ["Its own way in had a hump, which isn't counted, since in the learned potential another pose gets to the face more easily. No path between the two was searched.", "In DFT its products didn't keep the equation's bonds while they lay together on the surface, so only their energy apart is given.", "Other bonds changed too, or an inhibitor was pushed up, and the energies include that."]}}, "notes_on_the_results": {"doubts": ["Other bonds changed too, or an inhibitor was pushed up, and the energies include that.", "D3's coefficients for Mo switch near these structures, by a step of about 0.14 eV for each such atom, so HSE06-D3(BJ)'s values are less sure."]}}}, "comparison": {"about": "These are calculated steps on ideal slabs, and no forecast of whether or where a film grows, even where the methods agree. A rule that we built on such steps called 22 of 50 published cases of selective deposition rightly (44%), where always saying “no selectivity” gets 25. What follows comes from the same states as the rates above. The precursor's uptake is how often an empty site gains it for at least a second. Where the bound molecule stays that long, every collision is assumed to count, less any that a calculated saddle before that state turns back. Otherwise it's the collisions times the chance of its likeliest reaction that leaves its central atom there. It has a range where a product can fall back or carry that atom off, or where the whole molecule, if it ignored its neighbours, would fill most sites but leaves within a second, as the further step that uses that state up takes a second or no time. Where r²SCAN+rVV10 has a by-product leave within that second, its calculated exit is the further step, and gives no range. By our own criterion the inhibitor stays where a lone molecule takes the layer's form within 100 s at 100 Pa, and then can't return to the gas within a second. A form that loses an H to a metal, or an acidic one to a bare metallic nitride's N or a metal's adsorbed O (whose hop to the metal is assumed), stays instead unless it's over 0.2 eV uphill in free energy, with that H adsorbed or gone as H₂ at 0.1 Pa, and always where we lack the H's energy. The layer is then taken to be complete, unless heat removes one of its molecules, or takes one over the top of a scission on a metal (other than a β hydrogen's), within a second, which may only thin it, and the precursor then has no rate. Nor has it where a form that wouldn't last crosses such a top, or loses one of two fragments other than H, sooner than it returns to the gas. Otherwise, where no form stays the surface is taken to be clean, though a few molecules may still break there, and where only another form does, whose layer wasn't calculated, the precursor has no rate. A layer is full by our own cut-off on what a further molecule gains, and a missing molecule's site is as it was before the inhibitor came. Further bonds, cross-links and reactions of a molecule's leftover ligands are left out, and only a few sorts of loss were searched. A form that has given off a by-product is assumed not to return, though on a hydroxylated oxide it might, by taking a neighbouring OH's proton.", "the_inhibitor's_fate": {"CoSi₂(111)": {"note": "These leave out its decomposition, which has no calculated rate.", "r²SCAN+rVV10": ["stays unless it decomposes", "stays but may not fill its layer", "stays but may not fill its layer"], "rev-vdW-DF2": ["stays but may not fill its layer", "stays but may not fill its layer", "stays but may not fill its layer"], "optB88-vdW": ["stays unless it decomposes", "stays but may not fill its layer", "stays but may not fill its layer"]}, "HfO₂": {"r²SCAN+rVV10": ["thins or decomposes", "thins or decomposes", "thins or decomposes"], "rev-vdW-DF2": ["thins or decomposes", "thins or decomposes", "thins or decomposes"], "optB88-vdW": ["thins or decomposes", "thins or decomposes", "thins or decomposes"], "HSE06-D3(BJ)": ["thins or decomposes", "thins or decomposes", "thins or decomposes"], "ωB97M-V": ["thins or decomposes", "thins or decomposes", "thins or decomposes"]}}, "log10_of_the_precursor's_uptake_on_CoSi₂(111)_over_that_on_HfO₂": {"without the inhibitor": {"r²SCAN+rVV10": [0.0, 0.0, 0.0], "rev-vdW-DF2": [0.0, 0.0, "-3.6 to 0.1"], "optB88-vdW": [0.0, 0.0, "-4.5 to 0.0"], "spread": [0.0, 0.0, 4.5]}}, "at_400_C": {"the inhibitor": "By r²SCAN+rVV10, on CoSi₂(111) the inhibitor stays but may not fill its layer, and on HfO₂ it thins or decomposes. On CoSi₂(111) the layer's form lasts only if the H that it loses is carried off. On CoSi₂(111) the full layer's free energy is about 0.5 eV a cell above that of 1 of its 4 molecules, so it may not fill. On CoSi₂(111) no rate is given for the layer's loss by heat or H₂. On HfO₂ heat removes a better-held molecule of the layer in very roughly 10^-8 s (C₆H₆N* + H* → aniline, +1.1 eV). What that leaves can differ from the calculated gap.", "without the inhibitor": "By r²SCAN+rVV10, on CoSi₂(111) the precursor binds by 3.4 eV and stays, and is assumed to be taken up at every collision, which is an upper limit, as any barrier on its way in is left out. On CoSi₂(111) its bound state already has a bond far longer than in the gas, and so is partly reacted. On HfO₂ the precursor is taken up by reacting (O–H* + MoO₂Cl₂ → O–MoO₂Cl* + HCl), at very roughly 10^4 s⁻¹. On HfO₂ the top is approximate, so the rate is rough. Its calculated uptake is within tenfold on the two by all 3 methods. It's over 1 s⁻¹ on both by all 3 methods."}}}